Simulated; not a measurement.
{"formula": "CsBi4Te6", "space_group": "C2/m", "property": "relaxed structure and ground state", "method": {"name": "PBE+D3", "program": "dft", "in_general": "The crystal is relaxed with density functional theory in a plane-wave PAW code, using PBE+D3, with spin. That is PBE, a GGA functional, with the D3(BJ) correction for dispersion forces. DFT starts from a learned potential's guess (PET-MAD or PET-OMat) where that lies near the starting structure, and from the starting structure too where the guess goes far. A few collinear magnetic orders are tried wherever a moment survives, and the relaxation keeps the starting symmetry unless such an order lowers it. All this is at 0 K, for perfectly ordered crystals, without zero-point energy, spin–orbit coupling or a Hubbard U.", "caveats": ["Spin–orbit coupling, which is left out, may narrow or close this gap. In our tests on 266 insulators with bismuth, pooled over methods from PBE and r²SCAN to hybrids and G₀W₀, it took 0.45 eV off the gap in the median, and up to 1.7."]}, "values": {"volume_Å3_per_atom": 36.32, "density_g_per_cm3": 7.21, "formation_energy_eV_per_atom": -0.364, "band_gap_eV": 0.36, "least_direct_gap_eV": 0.41, "magnetic_order": "none"}, "structure": {"cell": {"a": 51.641, "b": 4.382, "c": 14.408, "beta": 101.42}, "sites": [["Cs", "4i", 0.0542, 0, 0.0107], ["Cs", "4i", 0.3132, 0, 0.9835], ["Bi", "4i", 0.0152, 0, 0.2923], ["Bi", "4i", 0.04, 0, 0.636], ["Bi", "4i", 0.1363, 0, 0.2514], ["Bi", "4i", 0.163, 0, 0.5921], ["Bi", "4i", 0.2642, 0, 0.2419], ["Bi", "4i", 0.2875, 0, 0.5883], ["Bi", "4i", 0.3851, 0, 0.2227], ["Bi", "4i", 0.4106, 0, 0.5614], ["Te", "4i", 0.0801, 0, 0.2859], ["Te", "4i", 0.1046, 0, 0.6017], ["Te", "4i", 0.124, 0, 0.9223], ["Te", "4i", 0.202, 0, 0.2567], ["Te", "4i", 0.2251, 0, 0.5768], ["Te", "4i", 0.2394, 0, 0.9019], ["Te", "4i", 0.3242, 0, 0.2565], ["Te", "4i", 0.3467, 0, 0.5724], ["Te", "4i", 0.3779, 0, 0.8913], ["Te", "4i", 0.4426, 0, 0.2179], ["Te", "4i", 0.4675, 0, 0.5362], ["Te", "4i", 0.4925, 0, 0.8559]], "relaxed_in": "PBE+D3", "starting_structure": "a measured one from the Crystallography Open Database", "before_relaxation": {"space_group": "C2/m", "cell": {"a": 51.68, "b": 4.385, "c": 14.458, "beta": 101.48}, "sites": [["Cs", "4i", 0.0544, 0, 0.0091], ["Cs", "4i", 0.313, 0, 0.984], ["Bi", "4i", 0.015, 0, 0.2875], ["Bi", "4i", 0.0395, 0, 0.636], ["Bi", "4i", 0.1362, 0, 0.2502], ["Bi", "4i", 0.1627, 0, 0.5917], ["Bi", "4i", 0.2647, 0, 0.2411], ["Bi", "4i", 0.2876, 0, 0.5888], ["Bi", "4i", 0.3856, 0, 0.2222], ["Bi", "4i", 0.4115, 0, 0.5632], ["Te", "4i", 0.0799, 0, 0.2845], ["Te", "4i", 0.1043, 0, 0.6001], ["Te", "4i", 0.1235, 0, 0.921], ["Te", "4i", 0.202, 0, 0.2563], ["Te", "4i", 0.2249, 0, 0.5766], ["Te", "4i", 0.2396, 0, 0.9015], ["Te", "4i", 0.3245, 0, 0.2572], ["Te", "4i", 0.3467, 0, 0.5726], ["Te", "4i", 0.3772, 0, 0.891], ["Te", "4i", 0.4426, 0, 0.2194], ["Te", "4i", 0.4678, 0, 0.5388], ["Te", "4i", 0.4924, 0, 0.8594]]}}, "measured": ["Measured at an unlisted temperature: a = 51.680 Å, b = 4.385 Å, c = 14.458 Å and β = 101.48° (Lin et al., Dalton Transactions, 2016; COD 7039715). The relaxed volume is 0.5% smaller. In the measured cell, the relaxed fractional coordinates put every atom within 0.07 Å of its measured place."], "notes_on_the_results": {"notes": ["Relaxed CsBi₄Te₆: space group C2/m, 44 atoms in the primitive cell, 36.32 Å³ per atom, 7.21 g/cm³", "Neighbours: Cs1 has 10 Te at 3.93 to 4.14 Å. Cs2 has 9 Te at 3.76 to 4.08 Å. Bi1 and Bi2 have 5 Te at 3.03 to 3.46 Å and 1 Bi at 3.22 Å. Bi3 and Bi5 have 6 Te at 2.99 to 3.38 Å [BiTe₆ octahedron, uneven bonds, angles 81 to 97°]. Bi4, Bi6, Bi7 and Bi8 have 6 Te at 2.98 to 3.34 Å [BiTe₆ octahedron, uneven bonds, angles 83 to 95°]. Te1 and Te7 have 4 Bi at 3.04 to 3.37 Å and 1 Cs at 3.86 to 3.93 Å. Te2, Te5 and Te8 have 6 Bi at 3.05 to 3.46 Å. Te3 and Te9 have 2 Bi at 2.99 to 3.00 Å (94° apart), 2 Te at 3.48 Å and 3 Cs at 3.84 to 4.14 Å. Te4 has 4 Bi (2 at 3.10, 1 at 3.26 and 1 at 3.38 Å) and 2 Cs at 4.04 Å. Te6 has 2 Bi at 3.00 Å (94° apart) and 3 Cs (1 at 3.76 and 2 at 4.08 Å). Te10 has 3 Bi (1 at 2.98 and 2 at 3.05 Å) and 2 Cs at 3.99 Å. Te11 has 5 Bi (1 at 3.03, 2 at 3.28 and 2 at 3.29 Å). Te12 has 2 Bi at 3.03 Å (93° apart) and 4 Cs (2 at 4.02 and 2 at 4.14 Å).", "DFT ends in this structure both from the starting structure and from a learned potential's guess.", "Formation energy: −0.364 eV per atom, from bcc Cs (space group Im-3m), rhombohedral Bi (space group R-3m) and trigonal Te (space group P3_121).", "Magnetism: no moments survive from a start with parallel spins.", "Band gap (PBE+D3): 0.36 eV, indirect, from Γ to a point near k = (0.16, 0, −0.18). At their nearest, the two edges' k-points lie 0.08 Å⁻¹ apart. The least direct gap is 0.41 eV, at a point near k = (0.52, 0, −0.05). Spin–orbit coupling, which is left out, may narrow or close this gap. In our tests on 266 insulators with bismuth, pooled over methods from PBE and r²SCAN to hybrids and G₀W₀, it took 0.45 eV off the gap in the median, and up to 1.7. Here k is in the reciprocal axes of the conventional cell."]}, "run_times": {"this_calculation": ["The learned potential PET-MAD, first guess at the structure, which DFT may not use (44 atoms): 12 s on 4 vCPUs (AMD EPYC).", "PBE+D3 single point, 2 runs (44 atoms, spin-polarised): 25 s (10 k-points) and 38 s (20 k-points) on 16 vCPUs (AMD EPYC).", "PBE+D3 relaxation, 3 runs (44 atoms): from 28 s (40 k-points, 2 steps) to 2.1 min (40 k-points, 8 steps) on 16 vCPUs (AMD EPYC), summing to 3.0 min.", "PBE+D3 single point with band energies, 4 runs (44 atoms, 40 k-points): from 49 s (bands at 10 k-points) to 64 s (bands at 37 k-points) on 16 vCPUs (AMD EPYC), summing to 3.7 min.", "s-dftd3, D3 dispersion energies at several volumes (44 atoms): 1 s on 4 vCPUs (Intel Xeon).", "Together these used 2.1 vCPU-hours."]}}